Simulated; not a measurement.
{"formula": "TiIrGa", "space_group": "P-62m", "property": "electron–phonon coupling and superconductivity", "method": {"name": "Harmonic phonons and their coupling to the electrons by linear response in PBEsol, with spin–orbit coupling, and then the isotropic Eliashberg equations, with an assumed μ* of 0.13, the conventional value (arXiv:cond-mat/9604124), which we take at the phonons' root mean square energy", "program": "dft", "known_error": "In our tests on 11 heavy superconductors it gave 0.4 to 3.4 times the measured transition temperatures, and typically 0.8 times."}, "notes": ["The mesh of phonons stands for a supercell 12 Å wide. The electrons' smearing of 0.4 eV, with which the phonons were calculated, can hide a weak charge-density wave. For the sums over the Fermi surface, the phonons and their coupling were interpolated onto a much denser mesh.", "A transition temperature of zero means that none was found down to 0.1 K.", "It's in PBEsol since we don't run r²SCAN's linear response with spin–orbit coupling."], "caution": "Some of these results are doubtful; see the notes after them.", "values": {"electron_phonon_coupling_lambda": 0.2, "lambda_by_the_element_that_moves": {"Ti": 0.06, "Ir": 0.08, "Ga": 0.06}, "three_lowest_branches_share_of_lambda_percent": 23, "most_strongly_coupled_share_of_the_zone_that_gives_half_of_lambda_percent": 28, "superconducting_temperature_K": 0.0, "superconducting_temperature_at_other_mu_star_K": {"0.10": 0, "0.16": 0}, "superconducting_temperature_anisotropic_K": 0.0, "sommerfeld_coefficient_with_phonon_enhancement_mJ_per_K2_per_mol_of_formula_units": 2.5, "states_of_both_spins_at_fermi_level_per_eV_per_atom": 0.29, "plasma_energy_eV": 1.6, "root_mean_square_fermi_speed_1e6_m_per_s": 0.21, "coupling_weighted_logarithmic_mean_phonon_energy_meV": 17, "coupling_weighted_root_mean_square_phonon_energy_meV": 21, "lambda_times_mean_square_phonon_energy_meV2": 87, "phonon_energy_below_which_half_of_lambda_lies_meV": 18, "highest_phonon_energy_meV": 41}, "structure": {"cell": {"a": 7.228, "c": 2.981}, "sites": [["Ti", "3f", 0.38, 0, 0], ["Ir", "1a", 0, 0, 0], ["Ir", "2d", "1/3", "2/3", 0.5], ["Ga", "3g", 0.7114, 0, 0.5]], "relaxed_in": "r²SCAN", "starting_structure": "a calculated one from the Alexandria database"}, "ground_state": {"method": "r²SCAN", "program": "dft", "energy_above_hull_meV_per_atom": 0, "magnetic_order": "none"}, "notes_on_the_results": {"notes": ["The values aren't for the structure given, but for the one to which it relaxes again in PBEsol without spin–orbit coupling, where its volume is 1.7% smaller.", "With an eighth of the points on the mesh for the Fermi surface, λ comes out within 1%. The density of states on the mesh for the Fermi surface is 9% below the converged one, so λ is probably about as much too low. The figure that is given for the states at the Fermi level is the converged one, and not the mesh's. There were 2 runs, in which the phonons' mesh, the k-points and the Fermi surface's mesh stood for supercells of the following widths. At 12, 35 and 82 Å, the Fermi surface wasn't well resolved, and λ was 0.20. The run at 12, 35 and 118 Å gave this result. The phonons' own mesh wasn't refined."]}, "run_times": {"this_property": ["PBEsol single point, 2 runs (9 atoms): 9 s (128 k-points) and 24 s (833 k-points) on 4 vCPUs (Intel Xeon).", "PBEsol relaxation (9 atoms, 325 k-points, 6 steps): 27 s on 4 vCPUs (Intel Xeon).", "PBEsol+SOC DFPT electron–phonon coupling with its ground state, Boltzmann resistivity and Eliashberg equations, 2 runs (9 atoms, 432 k-points, 16-point q-mesh): 25 min (5,488-point fine k- and q-mesh) and 35 min (16,000-point fine k- and q-mesh) on 60 vCPUs (Intel Xeon).", "Together these used 61 vCPU-hours."]}}